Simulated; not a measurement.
{"formula": "Cs2LiLaCl6", "space_group": "Fm-3m", "property": "effective masses", "method": {"name": "r²SCAN+rVV10 without spin–orbit coupling or phonons, as the bare bands' conductivity masses, averaged over each edge's carriers at 300 K", "program": "The DFT code and BoltzTraP2 26.3.1"}, "notes": ["The distance to the next band is the least at one k-point, among the states within 0.1 eV of the edge.", "A density-of-states mass gives the effective density of states at 300 K, and can lie under the conductivity mass where a band isn't parabolic.", "Spin–orbit coupling splits a degenerate valence top, and in our tests on nine cubic crystals made the holes' density-of-states mass 1.8 times lighter.", "Values are capped at 50 mₑ. A heavier mass is only rough, and the interpolation's noise can make it far too light.", "The remaining notes are on the crystal's structure and ground state.", "The gap of a halide in r²SCAN+rVV10 is typically 25 to 35% too narrow, by our tests."], "caution": "Some of these results are doubtful; see the notes after them.", "values": {"electron_mass_mₑ": "over 50", "electron_density_of_states_mass_mₑ": 32, "effective_density_of_conduction_states_at_300_K_per_cm3": 4.6e+21, "conduction_bottom_at": "Γ", "distance_to_the_next_conduction_band_eV": 0.08, "hole_mass_mₑ": 2.3, "hole_density_of_states_mass_mₑ": 8.8, "effective_density_of_valence_states_at_300_K_per_cm3": 6.6e+20, "valence_top_at": "Γ", "distance_to_the_next_valence_band_eV": 0.0}, "structure": {"cell": {"a": 10.617}, "sites": [["Cs", "8c", 0.25, 0.25, 0.25], ["Li", "4a", 0, 0, 0], ["La", "4b", 0.5, 0.5, 0.5], ["Cl", "24e", 0.2401, 0, 0]], "relaxed_in": "r²SCAN+rVV10", "starting_structure": "a calculated one from the Materials Project"}, "ground_state": {"method": "r²SCAN+rVV10", "program": "dft", "energy_above_hull_meV_per_atom": 14, "magnetic_order": "none"}, "notes_on_the_results": {"notes": ["Electrons, whose edge lies at Γ: 560 mₑ in all directions. Their density-of-states mass, with all bands and valleys, is 32.1 mₑ. At the edge's own wavevector, the next band lies 0.11 eV higher. Among the states within 0.1 eV of the edge, that vertical distance falls to about 0.08 eV.", "Three bands meet at the valence top, to within 5 meV."], "on_the_method": {"known_error": "We have no test on bands as narrow as its electrons', whose masses depend strongly on the functional, and whose real carriers often hop as small polarons, while in our tests the holes' masses of nine semiconductors were 13% off HSE06's."}}, "run_times": {"this_property": ["r²SCAN+rVV10 single point with band energies, 3 runs (10 atoms, 3×3×3 k-mesh): from 7 s (bands at 1 k-point) to 10 s (bands at 16 k-points) on 4 vCPUs (Intel Xeon), summing to 25 s.", "r²SCAN+rVV10 single point with band energies, 4 runs (10 atoms, 3×3×3 k-mesh): from 5 s (bands at 152 k-points) to 15 s (bands at 320 k-points) on 16 vCPUs (Intel Xeon), summing to 41 s.", "BoltzTraP2, band interpolation and Boltzmann transport (10 atoms, 16 bands, 234 irreducible k-points): 12 s on 4 vCPUs (Intel Xeon).", "Together these used 13 vCPU-minutes."]}}